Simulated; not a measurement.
{"material": "amorphous Nb₀.₉Zr₀.₁O₂.₄₅ on monolayer WS₂", "family": "amorphous insulators on monolayer channels", "design": {"channel": "WS2", "host": "Nb", "guest": "Zr", "share": 0.1, "nitrogen": 0}, "what": "one periodic stack of amorphous Nb₀.₉Zr₀.₁O₂.₄₅ and monolayer WS₂, with two interfaces", "formula": "Nb28W12Zr3H8O80S24", "method": "A stack is periodic, with one perfect trigonal prismatic sheet of 12 formula units between the two faces of a film of the insulator. The film was melted and quenched alone by the learned potential PET-MAD, with every mass set to 25 u, and four hydrogens on each face, which extra anions balance (two H₂O in an oxide). Restraints kept it within 21 Å, the anions apart, and each hydrogen on an anion near its face. That potential, with D3's dispersion, laid the sheet on the film and set the stack's height. Then r²SCAN+rVV10 relaxed its atoms for up to about eight steps at Γ, and r²SCAN at one other k-point lined up the sheet and the film's middle by the potentials at their atoms. The insulator's edges are medians over 6 cells of the glass alone, which PET-MAD quenched and r²SCAN relaxed. They are from PBE0 with 1/ε∞ of exact exchange, in one snapshot of PET-MAD's zero-point and 300 K vibrations. The sheet is cut from the 2H crystal, as r²SCAN+rVV10 relaxes that. Its edges are the free sheet's in HSE06, each moved as spin–orbit coupling moves r²SCAN's. The code is our DFT code, but for the crystal, the spin–orbit shifts and the glass's ε∞, which are VASP's.", "check_against_measurements": {"summary": "This method failed its check, against 20 barriers for holes by photoemission on MoS₂ and WS₂ of one or more layers. A change of insulator was 1.31 eV off (root mean square), where 0.5 was allowed and predicting no change gives 1.28. The values were 1.0 eV off, and the worst, one each of TiO₂ and ZnO, 2.5 eV. Three changes of channel on silica were 0.95 eV off, against 0.57. Six conduction edges by internal photoemission were from 0.4 eV too low to 1.4 eV too high. These figures are from before hydrogen was tethered to the anions in the melt. The channel's gap, which the barrier for electrons subtracts, is unchecked, as are the density, the permittivity and the bonds.", "properties": {}}, "caveats": ["The barriers rest on the dipoles of the film's faces, which the potential and the assumed amount of hydrogen set, and the standard errors leave that out. The potential feels no long-range field, and nothing keeps a film unpolarised. So a stack's barriers are for the film's middle, between faces whose own can differ by 2 eV. An insulator that is grown on a sheet may meet it quite differently, and its screening of the sheet's gap isn't included.", "A stack has a gap if r²SCAN gives it over 0.3 eV at its one k-point. The others are averaged in, and the mean is unsound if they are the majority.", "By our own rule, a cell is partly crystallised if its cations' strongest Bragg peak is over half a perfect crystal's. Glassy ones have 0.15 to 0.4 of it, and some lie between.", "The hybrid's gaps of these glasses can miss those of real films by about 2 eV either way. Silica's is 9.9 eV against a measured 8.9 (Afanas'ev and Stesmans, 2000).", "The quick quench leaves defects in some films, such as molecules of water, or silicon with under four anions."], "this_stack": {"electron_barrier_ev": 0.484, "hole_barrier_ev": 2.807, "r2scan_gap_at_one_k_point_ev": 1.967}, "mean_of_all_stacks": {"electron_barrier_ev": 0.109, "hole_barrier_ev": 3.181, "percent_with_a_gap": 100.0}, "partly_crystallised": false, "strongest_bragg_peak_of_the_cations": 0.254, "closest_pair_across_without_hydrogen": {"atoms": "S–O", "angstrom": 3.08}, "hydrogens_on_no_anion": 0, "oxygens_with_two_or_more_hydrogens": 1, "quench_ps": 13.8, "structure_from_learned_potential": {"lattice_angstrom": [[10.97, 0.0, 0.0], [-5.485, 9.5, 0.0], [0.0, 0.0, 27.066]], "sites_fractional": [["W", 0.1437, 0.6359, 0.0534], ["S", 0.8104, 0.3021, 0.9957], ["S", 0.8104, 0.3033, 0.1112], ["W", 0.3107, 0.969, 0.0538], ["S", 0.977, 0.6366, 0.9958], ["S", 0.9768, 0.6352, 0.1112], ["W", 0.1431, 0.1356, 0.054], ["S", 0.8104, 0.8027, 0.9964], ["S", 0.8097, 0.8019, 0.1118], ["W", 0.31, 0.4694, 0.0539], ["S", 0.9755, 0.1338, 0.9969], ["S", 0.9768, 0.1362, 0.1117], ["W", 0.4764, 0.8025, 0.0538], ["S", 0.1433, 0.4684, 0.9959], ["S", 0.1428, 0.4693, 0.1113], ["W", 0.476, 0.3013, 0.0533], ["S", 0.1432, 0.9684, 0.997], ["S", 0.1436, 0.9692, 0.1116], ["W", 0.6434, 0.6364, 0.0537], ["S", 0.3093, 0.3022, 0.9963], ["S", 0.3105, 0.3026, 0.1113], ["W", 0.8095, 0.9684, 0.0543], ["S", 0.4769, 0.6358, 0.9961], ["S", 0.4772, 0.6362, 0.1114], ["W", 0.6434, 0.1359, 0.0536], ["S", 0.3104, 0.8032, 0.9958], ["S", 0.3095, 0.8024, 0.1114], ["W", 0.8109, 0.469, 0.0532], ["S", 0.4762, 0.1352, 0.9959], ["S", 0.4768, 0.1364, 0.1113], ["W", 0.9762, 0.8016, 0.0543], ["S", 0.6433, 0.4693, 0.9958], ["S", 0.643, 0.4684, 0.1102], ["W", 0.9765, 0.3022, 0.0537], ["S", 0.644, 0.9691, 0.9962], ["S", 0.6431, 0.9694, 0.1116], ["Nb", 0.0307, 0.2096, 0.5853], ["O", 0.5487, 0.9331, 0.5748], ["O", 0.4279, 0.8927, 0.7495], ["O", 0.913, 0.065, 0.3656], ["O", 0.8967, 0.6158, 0.3185], ["O", 0.0964, 0.2539, 0.8988], ["O", 0.6879, 0.1062, 0.758], ["O", 0.8741, 0.7733, 0.3937], ["Nb", 0.9896, 0.1936, 0.4194], ["O", 0.4452, 0.6854, 0.7131], ["Nb", 0.2249, 0.5355, 0.5235], ["O", 0.2805, 0.1256, 0.9039], ["O", 0.1886, 0.031, 0.8024], ["O", 0.9232, 0.7494, 0.6072], ["O", 0.2027, 0.64, 0.7694], ["O", 0.5974, 0.4414, 0.2913], ["O", 0.4442, 0.8916, 0.3913], ["O", 0.9923, 0.9297, 0.8922], ["O", 0.4207, 0.8787, 0.6604], ["Nb", 0.142, 0.0995, 0.8642], ["Nb", 0.3704, 0.8838, 0.5908], ["O", 0.3125, 0.1566, 0.6948], ["Nb", 0.9718, 0.4692, 0.4482], ["O", 0.2843, 0.1251, 0.4905], ["O", 0.9343, 0.6256, 0.8045], ["Nb", 0.7401, 0.3485, 0.6478], ["O", 0.2059, 0.8107, 0.8441], ["O", 0.1661, 0.2119, 0.4203], ["O", 0.3823, 0.0336, 0.5478], ["O", 0.836, 0.4711, 0.5958], ["O", 0.5402, 0.3869, 0.5211], ["Nb", 0.5043, 0.2067, 0.5027], ["O", 0.5469, 0.2728, 0.8762], ["O", 0.9729, 0.9292, 0.6694], ["O", 0.8667, 0.1002, 0.4697], ["Nb", 0.3835, 0.2659, 0.6407], ["O", 0.2761, 0.7082, 0.5636], ["O", 0.7964, 0.6027, 0.2104], ["Nb", 0.0449, 0.7642, 0.3618], ["O", 0.16, 0.4009, 0.5777], ["O", 0.9309, 0.6694, 0.7049], ["O", 0.5893, 0.9113, 0.4782], ["O", 0.4948, 0.1919, 0.4358], ["Nb", 0.9316, 0.6388, 0.5511], ["O", 0.6467, 0.1758, 0.5222], ["O", 0.1935, 0.5068, 0.6911], ["O", 0.7237, 0.7551, 0.2952], ["O", 0.8221, 0.9879, 0.5889], ["O", 0.153, 0.6976, 0.6533], ["Nb", 0.7897, 0.5566, 0.7527], ["Nb", 0.2974, 0.2345, 0.7657], ["Zr", 0.636, 0.1954, 0.8149], ["O", 0.0311, 0.6387, 0.4118], ["Nb", 0.814, 0.8651, 0.3541], ["O", 0.7933, 0.6154, 0.5118], ["Nb", 0.074, 0.8301, 0.6707], ["O", 0.6475, 0.826, 0.3829], ["O", 0.1737, 0.9332, 0.3941], ["O", 0.4407, 0.1556, 0.7767], ["O", 0.2781, 0.2878, 0.828], ["O", 0.1883, 0.7557, 0.323], ["O", 0.7082, 0.3889, 0.7897], ["O", 0.3242, 0.6595, 0.4676], ["O", 0.684, 0.6412, 0.7592], ["O", 0.6596, 0.1424, 0.658], ["O", 0.1481, 0.2477, 0.7372], ["O", 0.7988, 0.2241, 0.8595], ["O", 0.3971, 0.5331, 0.5346], ["O", 0.972, 0.3445, 0.3959], ["O", 0.0105, 0.2106, 0.6541], ["O", 0.0795, 0.4871, 0.8667], ["O", 0.6831, 0.4344, 0.6944], ["O", 0.0395, 0.5668, 0.5166], ["O", 0.6751, 0.6735, 0.6631], ["O", 0.2077, 0.9343, 0.6142], ["O", 0.4726, 0.0058, 0.8402], ["O", 0.2426, 0.1941, 0.5941], ["Nb", 0.9802, 0.2771, 0.842], ["Nb", 0.5863, 0.5845, 0.5211], ["O", 0.8949, 0.367, 0.6854], ["Nb", 0.5262, 0.5775, 0.7072], ["O", 0.0075, 0.8994, 0.3146], ["O", 0.795, 0.3914, 0.4596], ["O", 0.5449, 0.2719, 0.6169], ["Nb", 0.3333, 0.9595, 0.7945], ["O", 0.9786, 0.1173, 0.8256], ["O", 0.0969, 0.3941, 0.479], ["O", 0.8908, 0.2335, 0.5603], ["Nb", 0.1793, 0.018, 0.546], ["Nb", 0.496, 0.7723, 0.4343], ["O", 0.1992, 0.8618, 0.7252], ["O", 0.9975, 0.3575, 0.7775], ["O", 0.4861, 0.8228, 0.281], ["Nb", 0.7499, 0.5977, 0.2785], ["Zr", 0.2972, 0.1351, 0.4076], ["O", 0.0772, 0.8324, 0.5264], ["Nb", 0.6076, 0.9951, 0.7017], ["Nb", 0.097, 0.6268, 0.8236], ["Nb", 0.8015, 0.8396, 0.6285], ["O", 0.4202, 0.4488, 0.6543], ["Nb", 0.2768, 0.7223, 0.7043], ["Nb", 0.3669, 0.7749, 0.3373], ["O", 0.3643, 0.2154, 0.3437], ["O", 0.4451, 0.4134, 0.7498], ["O", 0.7137, 0.9214, 0.68], ["Nb", 0.0498, 0.3392, 0.7089], ["Zr", 0.7274, 0.0493, 0.5308], ["O", 0.6752, 0.7205, 0.5696], ["O", 0.5789, 0.6565, 0.4607], ["O", 0.0436, 0.0746, 0.54], ["O", 0.3628, 0.6318, 0.3689], ["H", 0.7369, 0.539, 0.185], ["H", 0.0855, 0.9923, 0.3085], ["H", 0.4376, 0.2867, 0.3229], ["H", 0.5595, 0.7991, 0.2771], ["H", 0.4487, 0.2122, 0.8891], ["H", 0.0077, 0.8775, 0.9175], ["H", 0.1681, 0.335, 0.9161], ["H", 0.5535, 0.3615, 0.8682]]}, "structure_after_r2scan": {"lattice_angstrom": [[10.97, 0.0, 0.0], [-5.485, 9.5, 0.0], [0.0, 0.0, 27.066]], "sites_fractional": [["W", 0.1253, 0.6127, 0.0543], ["S", 0.7922, 0.2787, 0.9961], ["S", 0.7917, 0.2791, 0.1122], ["W", 0.2919, 0.9454, 0.0543], ["S", 0.9588, 0.6129, 0.9961], ["S", 0.9587, 0.6118, 0.1122], ["W", 0.1246, 0.1121, 0.0545], ["S", 0.7915, 0.7791, 0.9966], ["S", 0.7915, 0.7791, 0.1126], ["W", 0.292, 0.446, 0.0547], ["S", 0.9569, 0.1109, 0.9968], ["S", 0.9582, 0.1122, 0.1126], ["W", 0.4583, 0.7791, 0.0544], ["S", 0.1253, 0.4458, 0.9966], ["S", 0.1249, 0.4458, 0.1124], ["W", 0.4578, 0.2779, 0.0539], ["S", 0.1246, 0.9448, 0.9969], ["S", 0.1252, 0.9455, 0.1125], ["W", 0.6251, 0.6127, 0.0544], ["S", 0.2913, 0.2797, 0.9967], ["S", 0.2918, 0.2786, 0.1123], ["W", 0.7913, 0.9453, 0.0547], ["S", 0.4582, 0.6124, 0.9965], ["S", 0.4587, 0.6128, 0.1126], ["W", 0.6252, 0.1125, 0.0542], ["S", 0.292, 0.7791, 0.9962], ["S", 0.2916, 0.7789, 0.1124], ["W", 0.7924, 0.4456, 0.054], ["S", 0.4584, 0.1114, 0.9962], ["S", 0.4584, 0.1122, 0.1122], ["W", 0.9579, 0.7785, 0.0547], ["S", 0.625, 0.4459, 0.9963], ["S", 0.6244, 0.4444, 0.1115], ["W", 0.9582, 0.2786, 0.0544], ["S", 0.6251, 0.9455, 0.9964], ["S", 0.6247, 0.9459, 0.1124], ["Nb", 0.038, 0.2189, 0.585], ["O", 0.5505, 0.9361, 0.5735], ["O", 0.4367, 0.9014, 0.7481], ["O", 0.9291, 0.0776, 0.3679], ["O", 0.9055, 0.6327, 0.3156], ["O", 0.0971, 0.2494, 0.898], ["O", 0.6956, 0.1141, 0.7574], ["O", 0.8811, 0.7829, 0.3937], ["Nb", 0.9987, 0.207, 0.422], ["O", 0.4549, 0.6949, 0.7119], ["Nb", 0.2276, 0.5444, 0.5209], ["O", 0.2792, 0.1167, 0.9015], ["O", 0.1916, 0.0349, 0.8003], ["O", 0.9302, 0.7601, 0.6064], ["O", 0.2164, 0.653, 0.7688], ["O", 0.5983, 0.4567, 0.2976], ["O", 0.4481, 0.9008, 0.3906], ["O", 0.985, 0.9297, 0.8878], ["O", 0.4296, 0.8856, 0.6595], ["Nb", 0.1418, 0.0976, 0.863], ["Nb", 0.3736, 0.8889, 0.5906], ["O", 0.3218, 0.1665, 0.6938], ["Nb", 0.9715, 0.4769, 0.4463], ["O", 0.2907, 0.1327, 0.4913], ["O", 0.9413, 0.6223, 0.8033], ["Nb", 0.7492, 0.3553, 0.6467], ["O", 0.2057, 0.8118, 0.8428], ["O", 0.176, 0.2255, 0.4232], ["O", 0.3898, 0.043, 0.5489], ["O", 0.8482, 0.4816, 0.5956], ["O", 0.5442, 0.3961, 0.5218], ["Nb", 0.511, 0.2157, 0.5039], ["O", 0.5488, 0.2676, 0.8781], ["O", 0.9804, 0.9368, 0.6695], ["O", 0.8734, 0.1072, 0.4711], ["Nb", 0.3936, 0.2754, 0.6396], ["O", 0.2754, 0.7146, 0.562], ["O", 0.7764, 0.599, 0.2106], ["Nb", 0.0518, 0.7741, 0.3597], ["O", 0.1667, 0.4081, 0.5757], ["O", 0.938, 0.6737, 0.7037], ["O", 0.5923, 0.9228, 0.4775], ["O", 0.5011, 0.1995, 0.4372], ["Nb", 0.9386, 0.6468, 0.5507], ["O", 0.654, 0.1856, 0.5233], ["O", 0.2, 0.5153, 0.6909], ["O", 0.7319, 0.7708, 0.296], ["O", 0.8259, 0.9946, 0.5893], ["O", 0.1632, 0.7079, 0.6524], ["Nb", 0.7963, 0.5591, 0.752], ["Nb", 0.3042, 0.2401, 0.7659], ["Zr", 0.6386, 0.1982, 0.8147], ["O", 0.0348, 0.6465, 0.4099], ["Nb", 0.8251, 0.8792, 0.355], ["O", 0.7986, 0.625, 0.5131], ["Nb", 0.0801, 0.8373, 0.6707], ["O", 0.6584, 0.8417, 0.3845], ["O", 0.1794, 0.9441, 0.3924], ["O", 0.4436, 0.1578, 0.7757], ["O", 0.283, 0.2908, 0.828], ["O", 0.197, 0.7644, 0.3225], ["O", 0.7084, 0.3902, 0.7879], ["O", 0.3283, 0.6631, 0.4656], ["O", 0.6921, 0.6452, 0.7591], ["O", 0.6676, 0.1482, 0.6565], ["O", 0.1571, 0.2583, 0.7367], ["O", 0.8045, 0.2286, 0.8576], ["O", 0.4009, 0.5433, 0.5335], ["O", 0.9682, 0.348, 0.3957], ["O", 0.0192, 0.2203, 0.6537], ["O", 0.0918, 0.4903, 0.8672], ["O", 0.6897, 0.4393, 0.6932], ["O", 0.0434, 0.573, 0.5145], ["O", 0.6838, 0.6792, 0.6631], ["O", 0.2153, 0.9438, 0.6147], ["O", 0.4754, 0.0076, 0.8387], ["O", 0.2518, 0.2029, 0.5934], ["Nb", 0.987, 0.2826, 0.8413], ["Nb", 0.589, 0.5931, 0.5214], ["O", 0.9, 0.3729, 0.6863], ["Nb", 0.5346, 0.5844, 0.7074], ["O", 0.0147, 0.912, 0.3138], ["O", 0.7957, 0.4034, 0.4592], ["O", 0.5553, 0.2806, 0.6156], ["Nb", 0.334, 0.961, 0.7937], ["O", 0.9871, 0.1273, 0.8207], ["O", 0.0966, 0.3983, 0.4773], ["O", 0.8953, 0.2408, 0.5613], ["Nb", 0.1852, 0.0245, 0.5466], ["Nb", 0.5044, 0.7841, 0.4331], ["O", 0.2063, 0.8697, 0.7247], ["O", 0.0112, 0.3752, 0.7781], ["O", 0.5017, 0.8417, 0.2807], ["Nb", 0.7487, 0.6084, 0.2794], ["Zr", 0.3026, 0.1449, 0.4089], ["O", 0.0865, 0.8388, 0.5262], ["Nb", 0.616, 0.003, 0.7013], ["Nb", 0.1046, 0.626, 0.8231], ["Nb", 0.8073, 0.8469, 0.6285], ["O", 0.4291, 0.4575, 0.6539], ["Nb", 0.287, 0.7302, 0.7035], ["Nb", 0.3772, 0.7864, 0.3356], ["O", 0.3714, 0.229, 0.3456], ["O", 0.4515, 0.4204, 0.7495], ["O", 0.722, 0.9275, 0.6807], ["Nb", 0.0577, 0.3474, 0.7093], ["Zr", 0.7316, 0.0563, 0.5311], ["O", 0.678, 0.7285, 0.5701], ["O", 0.5845, 0.6672, 0.4611], ["O", 0.0474, 0.0781, 0.5413], ["O", 0.3762, 0.6439, 0.3666], ["H", 0.7121, 0.5257, 0.1884], ["H", 0.0922, 0.0077, 0.3127], ["H", 0.4455, 0.3059, 0.3265], ["H", 0.5748, 0.8168, 0.2779], ["H", 0.4502, 0.2052, 0.8902], ["H", 0.991, 0.8721, 0.9135], ["H", 0.17, 0.3294, 0.9156], ["H", 0.5602, 0.3606, 0.8765]]}, "definitions": "The barrier for holes is the channel's valence edge less the insulator's, and that for electrons is the insulator's conduction edge less the channel's. By our own rule, the glass's valence edge passes over one filled level for every 20 anions, which in oxides usually puts it 0.2 to 0.7 eV under the highest, and with nitrogen can put it further. Its conduction edge passes over up to as many empty levels that are spread over fewer than ten atoms.", "run_times": ["r²SCAN and HSE06 on the channel in our DFT code, 2 runs (3 to 12 atoms): 22 to 28 s each on 16 vCPUs (AMD EPYC, Intel Xeon).", "melt, quench and vibrations of the glass with PET-MAD, 6 runs (100 atoms): 1,898 to 2,114 s each on 4 vCPUs (AMD EPYC).", "r²SCAN relaxation of the glass in our DFT code, 6 runs (100 atoms): 199 to 458 s each on 16 vCPUs (AMD EPYC).", "levels of the glass in our DFT code, once with HSE06 and twice with dielectric-dependent PBE0, 6 runs (100 atoms): 321 to 491 s each on 16 vCPUs (AMD EPYC, Intel Xeon).", "melt and quench of the film with PET-MAD, 16 runs (119 atoms): 1,903 to 3,352 s each on 4 vCPUs (AMD EPYC).", "relaxation of the sheet on the film with PET-MAD and D3, 16 runs (155 atoms): 372 to 665 s each on 4 vCPUs (AMD EPYC, Intel Xeon).", "r²SCAN+rVV10 relaxation of the stack in our DFT code, 16 runs (155 atoms): 57 to 175 s each on 16 vCPUs (AMD EPYC, Intel Xeon)."]}